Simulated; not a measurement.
{"formula": "Cs2SrHgCl6", "space_group": "Fm-3m", "property": "electric field gradients and quadrupole couplings", "method": {"name": "r²SCAN+rVV10", "program": "dft", "known_error": "In our tests on 74 crystals, 83 quadrupole couplings of various elements lay typically 10% from the measured ones, and within 25% four times in five, though small ones can be far off."}, "notes": ["The gradients are for atoms at rest. Vzz is the tensor's principal value of largest size. A coupling is the size of eQVzz/h, for the isotope's tabulated quadrupole moment Q (Stone, IAEA, INDC(NDS)-0833, 2021).", "Spin–orbit coupling is left out, which can move the gradients at and beside Hg. In our tests it moved some heavy elements' by next to nothing, and Bi's in Bi₂Se₃ by over half.", "The remaining notes are on the crystal's structure and ground state.", "The gap of a halide in r²SCAN+rVV10 is typically 25 to 35% too narrow, by our tests."], "values": {"sites": {"Cs": {"Vzz_1e21_V_per_m2": 0.0}, "Sr": {"Vzz_1e21_V_per_m2": 0.0}, "Hg": {"Vzz_1e21_V_per_m2": 0.0}, "Cl": {"Vzz_1e21_V_per_m2": 8.41, "asymmetry": 0.0, "Vzz_axis": "along ⟨100⟩ (along its bonds to Hg and Sr)", "isotope": "35Cl", "quadrupole_coupling_size_MHz": 16.6, "highest_NQR_line_MHz": 8.31}}}, "structure": {"cell": {"a": 10.898}, "sites": [["Cs", "8c", 0.25, 0.25, 0.25], ["Sr", "4a", 0, 0, 0], ["Hg", "4b", 0.5, 0.5, 0.5], ["Cl", "24e", 0.2576, 0, 0]], "relaxed_in": "r²SCAN+rVV10", "starting_structure": "a calculated one from the Alexandria database"}, "ground_state": {"method": "r²SCAN+rVV10", "program": "dft", "energy_above_hull_meV_per_atom": 31, "magnetic_order": "none"}, "notes_on_the_results": {"notes": ["Among the atoms of Cl, Vzz lies along 3 different directions.", "By Löwdin's projections, Cl's p orbital along the axis of Vzz holds 1.78 electrons, and the two across it 1.88 each on average. These counts move charge from anions to cations, so they compare only between sites with like neighbours, and to about 0.03 electron. In our tests an imbalance of under 0.2 electron followed the gradient poorly."]}, "run_times": {"this_property": ["r²SCAN+rVV10 single point with electric field gradients (10 atoms, 5×5×5 k-mesh): 13 s on 4 vCPUs (Intel Xeon).", "r²SCAN+rVV10 single point (10 atoms, 5×5×5 k-mesh): 18 s on 4 vCPUs (Intel Xeon).", "Together these used 2.1 vCPU-minutes."]}}